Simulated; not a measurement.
{"formula": "TiFe2Co3", "space_group": "Cmmm", "property": "orbital make-up of the electronic states", "method": {"name": "r²SCAN, with Löwdin's projections of the states", "program": "our DFT code", "known_error": "In our tests on 61 crystals, our DFT code and VASP agreed within 0.05 eV on a centre and 1 point on a share nine times in ten, but another choice of orbitals often changes a share by 10 to 60% of itself, and typically moves a centre by 0.1 eV, or by 0.3 for an early metal's d and 0.7 for a metal's p."}, "notes": ["Our DFT code projects the states on free atoms' orbitals, made orthogonal by Löwdin's method, and our own script averages over energy, so counts and shares are approximate.", "A shell's centre is the mean energy of the middle 80% of its filled states, over all its element's atoms, and its marks are the means around their 10% and 90% points. Its count includes its share of the bonds, so a formally empty shell has one too.", "Energies are from the Fermi level, and states are counted down to −12 eV, or −17 for Ti 3d. A shell may have gaps between its marks, so its centre is a mean and needn't be a level. Weight in a distant band can pull a mark far out, and the centre too.", "Densities of states are of both spins, and are converged to about 5%, except beside narrow peaks and in dips. Those at the Fermi level are averaged over about 0.1 eV, so beside a steep edge they take in its tail.", "The rest of the states lies in shells that aren't named, such as most elements' outer s, or in no orbital, as between the atoms. Most metals' empty p shells aren't projected on, so their neighbours' counts and shares take in part of that weight.", "The remaining notes are on the crystal's structure and ground state.", "r²SCAN puts the magnetic metals Cr, Fe and Co too low in energy beside many of their compounds, so one that has been made can seem unstable, most of all where that element is among its competing phases.", "r²SCAN can give a metal moments that are too large, or that the real one lacks, and can choose the wrong order."], "values": {"filled_shells": {"Ti 3d": {"electrons_per_atom": 3.0, "centre_eV": -2.52, "lower_mark_eV": -4.7, "upper_mark_eV": -0.6}, "Fe 3d": {"electrons_per_atom": 6.6, "centre_eV": -3.62, "lower_mark_eV": -5.4, "upper_mark_eV": -1.8}, "Co 3d": {"electrons_per_atom": 7.8, "centre_eV": -2.84, "lower_mark_eV": -4.7, "upper_mark_eV": -1.5}}, "states_at_the_fermi_level_per_eV_per_atom": 0.33, "mean_states_per_eV_per_atom_in_ranges_from_the_fermi_level": {"−1.5 to 0 eV": 0.52, "−0.3 to 0 eV": 0.27, "0 to 0.3 eV": 0.45, "0 to 1.5 eV": 1.21}, "shares_at_the_fermi_level_percent": {"Ti 3d": 29, "Fe 3d": 24, "Co 3d": 20, "the rest": 27}, "states_at_the_fermi_level_per_eV_per_atom_of_its_element": {"Ti 3d": 0.57, "Fe 3d": 0.23, "Co 3d": 0.13}}, "structure": {"cell": {"a": 4.085, "b": 12.296, "c": 5.765}, "sites": [["Ti", "4i", 0, 0.3367, 0], ["Fe", "2a", 0, 0, 0], ["Fe", "2d", 0, 0, 0.5], ["Fe", "4j", 0, 0.3313, 0.5], ["Co", "4l", 0, 0.5, 0.2595], ["Co", "8n", 0, 0.1648, 0.258]], "relaxed_in": "r²SCAN", "starting_structure": "a calculated one from the Alexandria database"}, "ground_state": {"method": "r²SCAN", "program": "our DFT code", "energy_above_hull_meV_per_atom": 19, "magnetic_order": "ferromagnetic"}, "notes_on_the_results": {"notes": ["Within 1.5 eV of the Fermi level the density of states, per eV and atom and averaged over about 0.1 eV, is highest (1.83) at +1.40 eV. Within 1.5 eV of the Fermi level it is lowest (0.25) at −0.20 eV."]}, "run_times": {"this_property": ["Our DFT code, r²SCAN single point with density of states (12 atoms, 486 k-points, 3,468-point k-mesh for the density of states, spin-polarised): 4.2 min on 16 vCPUs (Intel Xeon)."]}}